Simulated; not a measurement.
{"formula": "K3Y3HfSe8", "space_group": "R-3m", "property": "effective masses", "method": {"name": "r²SCAN+rVV10 without spin–orbit coupling or phonons, as the bare bands' conductivity masses, averaged over each edge's carriers at 300 K", "program": "The DFT code and BoltzTraP2 26.3.1", "known_error": "In our tests against HSE06 with spin–orbit coupling, r²SCAN's mean masses were 8% off for the electrons of 12 semiconductors and 13% off for the holes of nine, which were mostly too light."}, "notes": ["A carrier's mass is the harmonic mean over directions.", "The distance to the next band is the least at one k-point, among the states within 0.1 eV of the edge.", "Spin–orbit coupling splits a degenerate valence top, and can make the holes' density-of-states mass lighter.", "The remaining notes are on the crystal's structure and ground state.", "The gap in r²SCAN+rVV10 is typically 20 to 30% too narrow, by our tests.", "With spin–orbit coupling a gap in r²SCAN+rVV10 is usually too narrow, so it needn't be nearer the real one than the gap without."], "structure": {"cell": {"a": 8.162, "c": 23.056}, "sites": [["K", "9d", 0.5, 0, 0.5], ["Y", "9e", 0.5, 0, 0], ["Hf", "3a", 0, 0, 0], ["Se", "6c", 0, 0, 0.264], ["Se", "18h", 0.1582, 0.8418, 0.0665]], "relaxed_in": "r²SCAN+rVV10", "starting_structure": "a calculated one from the Alexandria database"}, "values": {"electron_mass_mₑ": 0.64, "electron_masses_by_direction_mₑ": {"in the ab plane": 0.49, "along c": 1.8}, "electron_density_of_states_mass_mₑ": 0.69, "effective_density_of_conduction_states_at_300_K_per_cm3": 1.4e+19, "conduction_bottom_at": "Γ", "distance_to_the_next_conduction_band_eV": 0.19, "hole_mass_mₑ": 0.7, "hole_masses_by_direction_mₑ": {"in the ab plane": 0.49, "along c": 6.6}, "hole_density_of_states_mass_mₑ": 1.6, "effective_density_of_valence_states_at_300_K_per_cm3": 5.1e+19, "valence_top_at": "Γ", "distance_to_the_next_valence_band_eV": 0.0}, "ground_state": {"method": "r²SCAN+rVV10", "program": "dft", "energy_above_hull_meV_per_atom": 12, "magnetic_order": "none"}, "notes_on_the_results": {"notes": ["Two bands meet at the valence top, to within 5 meV."]}, "run_times": {"this_property": ["r²SCAN+rVV10 single point with band energies, 6 runs (15 atoms, 25 k-points): from 8 s (bands at 19 k-points) to 75 s (bands at 320 k-points) on 16 vCPUs (Intel Xeon), summing to 4.0 min.", "BoltzTraP2, band interpolation and Boltzmann transport (15 atoms, 6 bands, 358 irreducible k-points): 9 s on 4 vCPUs (AMD EPYC).", "Together these used 65 vCPU-minutes."]}}